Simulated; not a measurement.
{"formula": "CaMg2Pt2", "space_group": "I4/mmm", "property": "optical response and colour of a metal", "method": {"name": "r²SCAN", "program": "dft", "known_error": "In our tests on 21 metals, its reflectance near 633 nm missed the measured one by 4 percentage points in the median, but by 19 to 28 in copper, TiN and AuAl₂, and in an earlier test by 38 in VN."}, "notes": ["The spectrum is that of independent particles, without local fields or spin–orbit coupling. The free electrons' damping isn't calculated, but taken as 0.1 eV. The transitions between bands are smeared by 0.1 eV, and their lifetimes, which would smooth peaks and dips, are left out.", "A reflectance is a flat surface's at normal incidence, and the colour is that of its mirror reflection in daylight. They and ε are means over polarisations. The film is free-standing and has that mean ε, and the sunlight is AM1.5G. The sphere is far smaller than the wavelength, and a value for a range is a mean over photon energy. The dip is the lowest clear local minimum from 390 to 750 nm, and its place is only rough.", "The lowest plasmon is taken as the first energy at which ε₁ rises through zero with an ε₂ under 2, or under 5 if that zero is sharp. The strongest peak of energy loss can lie far higher."], "values": {"unscreened_plasma_energy_of_free_electrons_eV": 5.45, "least_unscreened_plasma_energy_over_polarisations_eV": 4.43, "polarisation_of_plasmon_and_onset": "along c", "lowest_plasmon_eV": 7.6, "interband_onset_eV": null, "reflectance_percent": {"450 nm": 53, "550 nm": 51, "633 nm": 46, "650 nm": 47}, "permittivity_at_633_nm": {"ε1": 3.4, "ε2": 14}, "dip_in_reflectance": {"wavelength_nm": 640, "reflectance_percent": 46}, "interband_ε2": {"0.5 eV": 46, "0.75 eV": 22, "1 eV": 12, "1.25 eV": 9.3, "1.5 eV": 9.1, "2 eV": 15, "3 eV": 10, "5 eV": 3.7}, "colour_CIELAB": {"L*": 77, "a*": -2, "b*": -2, "C*": 3}, "sunlight_absorbed_by_an_opaque_piece_percent": 41, "daylight_through_a_10_nm_film_percent": 28, "width_of_hyperbolic_range_eV": 0.0, "absorption_of_a_small_sphere_in_water_um2_per_um3": {"400 to 700 nm": 19, "700 to 1350 nm": 7.6}, "mean_interband_ε2_from_800_to_2500_nm": 17}, "structure": {"cell": {"a": 4.155, "c": 11.854}, "sites": [["Ca", "2a", 0, 0, 0], ["Mg", "4d", 0, 0.5, 0.25], ["Pt", "4e", 0, 0, 0.3904]], "relaxed_in": "r²SCAN", "starting_structure": "a calculated one from the Open Quantum Materials Database"}, "ground_state": {"method": "r²SCAN", "program": "dft", "energy_above_hull_meV_per_atom": 43, "magnetic_order": "none"}, "notes_on_the_results": {"notes": ["The free electrons' plasma energy is 5.45 eV (4.4 across c and 7.1 along c). The plasmon is given for light polarised along c, where the crystal conducts best. With the transitions between bands, the lowest plasmon lies at 7.60 eV, where that polarisation's ε₁ rises through zero and ε₂, with the free electrons' part, is 1.6. By axis, the lowest plasmons are: none under 8 eV (a zero at 1.31 eV is too damped) across c and 7.60 eV along c.", "Up to 8 eV, the mean ε₂ of the transitions between bands has a local peak of 16 at 2.2 eV. For light polarised along c, the ε₂ of the transitions between bands is already over 1 at 0.3 eV, the lowest energy that is looked at, so no onset is given. A clear window, in which it stays under 1 just above the plasmon, is looked for only where the plasmon lies under 5 eV.", "At 633 nm, by axis, ε is 6.7 + 16i across c and −3.0 + 9.1i along c. Depending on the polarisation, it reflects 45% across c and 49% along c, a contrast of 4 points.", "Between 0.5 and 5 eV, a small sphere of it in water absorbs with its most prominent peak at 1.88 eV, where its cross-section for each volume is 16 μm² per μm³ and ε is −5.2 + 6.9i for the polarisation that absorbs most. By 5 eV that cross-section has risen further, to 139. The sphere's plasmon needs ε₁ near −3.5 and a small ε₂.", "From 1.32 eV to 2.29 eV, ε₁ is negative for one polarisation and positive for another, and that is the widest of several such stretches. But to count as hyperbolic it has to be larger in size than ε₂ in both, and no such range is 0.05 eV wide. Within that stretch it comes nearest at 1.92 eV, where ε is 6.6 + 15i across c and −3.9 + 7.9i along c."]}, "run_times": {"this_property": ["r²SCAN single point with independent-particle optics (5 atoms, 576 k-points, 79 bands, k·p interpolation between the k-points): 36 s on 4 vCPUs (AMD EPYC)."]}}